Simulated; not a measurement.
{"formula": "Mn(SO4)2", "space_group": "R3", "property": "magnetic ground state among collinear orders", "method": {"name": "r²SCAN+U (U = 1.7 eV on Mn)", "program": "dft", "known_error": "On oxides and halides with a U in our tests, it told rightly whether a magnet has a net moment or is an antiferromagnet in 158 of 184, missed measured ordered moments by 0.3 μB on average, and gave an order to 10 of 11 that really have none. Its competing phases and elements may have used any of our builds. Put on one zero, their energies agreed within 0.13 meV per atom in nine of ten, but about one magnetic run in fifty ended in another state."}, "notes": ["The moments are spins alone, and a site's is that within a sphere whose radius is about 0.4 of its atom's shortest bond.", "A label such as Mn1 counts that element's sites, in the structure's order.", "In our tests on oxides, the gap in r²SCAN with a U missed measured ones by 0.5 eV on average, and was about as often too wide as too narrow."], "caution": "Some of these results are doubtful; see the notes after them.", "structure": {"cell": {"a": 7.951, "c": 21.943}, "sites": [["Mn", "3a", 0, 0, 0], ["Mn", "3a", 0, 0, 0.1986], ["Mn", "3a", 0, 0, 0.508], ["S", "9b", 0, 0.7117, 0.6054], ["S", "9b", 0.0046, 0.3013, 0.1057], ["O", "9b", 0.0179, 0.2152, 0.0461], ["O", "9b", 0.0412, 0.838, 0.9415], ["O", "9b", 0.0841, 0.8607, 0.2501], ["O", "9b", 0.0942, 0.8651, 0.5556], ["O", "9b", 0.14, 0.6862, 0.3282], ["O", "9b", 0.1675, 0.4419, 0.4359], ["O", "9b", 0.1962, 0.4417, 0.8183], ["O", "9b", 0.2126, 0.4363, 0.1235]], "relaxed_in": "r²SCAN+U (U = 1.7 eV on Mn)", "starting_structure": "a calculated one from the Materials Project"}, "values": {"magnetic_order": "ferromagnetic", "kind_of_order_is_decided_in_this_method": true, "net_moment_μB_per_formula_unit": 3.0, "magnetisation_T": 0.26, "site_moments_μB": {"Mn1": 2.96, "Mn2": 2.74, "Mn3": 2.77, "O2": -0.06, "O6": -0.05}, "list_of_orders": [{"order": "parallel spins", "energy_meV_per_magnetic_atom": 0}, {"order": "spins opposed in all of the Mn1–Mn2 pairs at 4.36 Å, all of the Mn2–Mn3 pairs at 4.62 Å and all of the Mn1–Mn2 pairs at 5.46 Å", "energy_meV_per_magnetic_atom": 1.7}, {"order": "spins opposed in all of the Mn1–Mn2 pairs at 4.36 Å, all of the Mn2–Mn3 pairs at 4.62 Å and none of the Mn1–Mn2 pairs at 5.46 Å", "energy_meV_per_magnetic_atom": 2.6}]}, "ground_state": {"method": "r²SCAN+U", "program": "dft", "energy_above_hull_meV_per_atom": 46}, "notes_on_the_results": {"notes": ["By their coarse meshes of k-points, the list's energies can be several meV off.", "This is the lowest state found from 18 collinear starts. The list's distances and energies, per Mn, are from rougher runs with fewer k-points, on the structure relaxed from parallel spins. With the two compared states relaxed and with the full k-points, the best other state lies 1.3 meV per Mn higher. The list leaves out further states, from +3.9 up."]}}